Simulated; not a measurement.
{"formula": "GaP", "space_group": "P4_2/mnm", "property": "band gap under pressure", "method": {"name": "r²SCAN, from cells of slightly less and more volume with the shape and atoms relaxed, at 0 K", "program": "dft", "known_error": "In our tests of r²SCAN on nine mostly stiff crystals without moments, the gap's dE/d ln V was on average 1.0 eV from the measured one and its dE/dP 7 meV per GPa, though a soft crystal's error per GPa can be many times that."}, "notes": ["The remaining notes are on the crystal's structure and ground state.", "The gap in r²SCAN is typically 20 to 30% too narrow, by our tests."], "caution": "Some of these results are doubtful; see the notes after them.", "values": {"gap_slope_with_pressure_meV_per_GPa": 12.4, "gap_slope_with_log_volume_eV": -0.99, "least_direct_gap_slope_with_log_volume_eV": 2.07, "hydrostatic_bulk_modulus_GPa": 80.2}, "measured": ["Measured on GaP (cubic, F-43m): bulk modulus 89 GPa.", "Measured on GaP (F-43m): bulk modulus 91.43 GPa.", "Measured on GaP (F-43m): pressure slope of the gap -11 meV/GPa (indirect gap, Gamma-X).", "Measured on GaP (zincblende, F-43m): pressure slope of the gap -14 meV/GPa (indirect gap)."], "structure": {"cell": {"a": 6.655, "c": 3.859}, "sites": [["Ga", "4f", 0.1758, 0.1758, 0], ["P", "4g", 0.1832, 0.8168, 0]], "relaxed_in": "r²SCAN", "starting_structure": "a calculated one from the Alexandria database"}, "ground_state": {"method": "r²SCAN", "program": "dft", "energy_above_hull_meV_per_atom": 91, "band_gap_eV": 1.43, "magnetic_order": "none"}, "notes_on_the_results": {"notes": ["With 2% less and more volume (steps of 0.02 in ln V), and the shape and atoms relaxed, the pressure changes by +1.67 and −1.54 GPa, which is a bulk modulus of 80.2 GPa. Each 1% of volume changes a by 0.37% and c by 0.27%.", "The r²SCAN gap changes by +19 meV when squeezed and by −21 meV when stretched, so dE/d ln V is −0.99 eV and dE/dP is 12.4 meV per GPa.", "The least direct gap changes by −43 meV when squeezed and by +40 meV when stretched, so its dE/d ln V is 2.07 eV and its dE/dP is −25.8 meV per GPa.", "A slope of under 1 eV in the volume is within the method's error, so even its sign is unsure.", "The remaining notes are on the crystal's structure and ground state.", "The crystal lies 91 meV per atom above another structure of this formula, a measured one (COD 9008846) in space group F-43m."]}, "run_times": {"this_property": ["r²SCAN relaxation in a fixed cell, 5 runs (8 atoms, 216 k-points): from 9 s (1 step) to 16 s (3 steps) on 4 vCPUs (AMD EPYC), summing to 61 s.", "r²SCAN single point with band energies, 3 runs (8 atoms, bands at 39 k-points): from 7 s (54 k-points) to 8 s (48 k-points) on 4 vCPUs (AMD EPYC), summing to 23 s.", "Together these used 5.6 vCPU-minutes."]}}